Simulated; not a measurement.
{"formula": "Ba2Fe6O11", "space_group": "Pnnm", "property": "magnetic ground state among collinear orders", "method": {"name": "r²SCAN+U (U = 2.5 eV on Fe)", "program": "dft", "known_error": "On oxides and halides with a U in our tests, it told rightly whether a magnet has a net moment or is an antiferromagnet in 158 of 184, missed measured ordered moments by 0.3 μB on average, and gave an order to 10 of 11 that really have none. Its competing phases and elements may have used any of our builds. Put on one zero, their energies agreed within 0.13 meV per atom in nine of ten, but about one magnetic run in fifty ended in another state."}, "notes": ["The moments are spins alone, and a site's is that within a sphere whose radius is about 0.4 of its atom's shortest bond.", "A label such as Fe1 counts that element's sites, in the structure's order.", "In our tests on oxides, the gap in r²SCAN with a U missed measured ones by 0.5 eV on average, and was about as often too wide as too narrow."], "caution": "Some of these results are doubtful; see the notes after them.", "values": {"magnetic_order": "antiferromagnetic", "kind_of_order_is_decided_in_this_method": true, "net_moment_μB_per_formula_unit": 0.0, "site_moments_μB": {"Fe1": [3.98, -3.98], "Fe2": [3.99, -3.99], "Fe3": [3.96, -3.96], "Fe4": [3.68, -3.68], "Fe5": [3.66, -3.66], "O2": [0.07, -0.07], "O3": [0.11, -0.11], "O6": [0.14, -0.14, 0.04, -0.04], "O7": [0.14, -0.14, 0.02, -0.02]}, "list_of_orders": [{"order": "the ground state's order (spins opposed in all of the Fe3–Fe3 pairs at 2.99 Å, half of the Fe1–Fe3 pairs at 3.00 Å, all of the Fe5–Fe5 pairs at 3.19 Å, all of the Fe4–Fe4 pairs at 3.21 Å, all of the Fe4–Fe5 pairs at 3.47 Å and all of the Fe5–Fe5 pairs at 3.71 Å)", "energy_meV_per_magnetic_atom": -227}, {"order": "spins opposed in none of the Fe3–Fe3 pairs at 2.99 Å, none of the Fe1–Fe3 pairs at 3.00 Å, all of the Fe5–Fe5 pairs at 3.19 Å, none of the Fe4–Fe4 pairs at 3.21 Å, all of the Fe4–Fe5 pairs at 3.47 Å and none of the Fe5–Fe5 pairs at 3.71 Å", "energy_meV_per_magnetic_atom": -216}, {"order": "spins opposed in none of the Fe3–Fe3 pairs at 2.99 Å, none of the Fe1–Fe3 pairs at 3.00 Å, all of the Fe5–Fe5 pairs at 3.19 Å, none of the Fe4–Fe4 pairs at 3.21 Å, half of the Fe4–Fe5 pairs at 3.47 Å and all of the Fe5–Fe5 pairs at 3.71 Å", "energy_meV_per_magnetic_atom": -214}, {"order": "parallel spins", "energy_meV_per_magnetic_atom": 0}]}, "structure": {"cell": {"a": 5.193, "b": 23.08, "c": 8.928}, "sites": [["Ba", "4g", 0.0318, 0.1541, 0], ["Ba", "4g", 0.3891, 0.6402, 0], ["Fe", "2a", 0, 0, 0], ["Fe", "2c", 0, 0.5, 0], ["Fe", "4e", 0, 0, 0.3317], ["Fe", "8h", 0.0082, 0.4265, 0.3222], ["Fe", "8h", 0.1145, 0.2858, 0.2062], ["O", "4g", 0.0621, 0.2962, 0], ["O", "4g", 0.3232, 0.0546, 0], ["O", "4g", 0.33, 0.455, 0], ["O", "8h", 0.0115, 0.6537, 0.3202], ["O", "8h", 0.0291, 0.7856, 0.2621], ["O", "8h", 0.1457, 0.9496, 0.1632], ["O", "8h", 0.1797, 0.5487, 0.1579]], "relaxed_in": "r²SCAN+U (U = 2.5 eV on Fe)", "starting_structure": "a calculated one from the Materials Project"}, "ground_state": {"method": "r²SCAN+U", "program": "dft", "energy_above_hull_meV_per_atom": 10}, "notes_on_the_results": {"notes": ["By their coarse meshes of k-points, the list's energies can be several meV off.", "Spins are opposed in half of the Fe1–Fe3 pairs at 2.96 Å and in half of the Fe2–Fe3 pairs at 3.00 Å. The pairs that O bridges at over 140° are Fe–O–Fe at 3.68 Å (158°), all opposed.", "This is the lowest state found from 88 collinear starts. The list's distances and energies, per Fe, are from rougher runs with fewer k-points, on the structure relaxed from parallel spins. With the two compared states relaxed and with the full k-points, this state lies 241 meV per Fe below parallel spins. The list leaves out further states, from −212 up.", "By our own fit to the orders' energies, the couplings compete. So a non-collinear order, which this search leaves out, is likely to be lower.", "In its magnetic order, a distortion shifts atoms by up to 0.03 Å, which is averaged out in the structure that is given. Before that averaging, Fe1 has 6 O (2 at 1.99, 2 at 2.04 and 2 at 2.10 Å); Fe2 has 6 O (2 at 2.00, 2 at 2.01 and 2 at 2.05 Å)."]}}